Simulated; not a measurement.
{"formula": "Mn2NiIr", "space_group": "I-4m2", "property": "optical response and colour of a metal", "method": {"name": "r²SCAN", "program": "dft", "known_error": "In our tests on 21 metals, its reflectance near 633 nm missed the measured one by 4 percentage points in the median, but by 19 to 28 in copper, TiN and AuAl₂, and in an earlier test by 38 in VN."}, "notes": ["The spectrum is that of independent particles, without local fields or spin–orbit coupling. The free electrons' damping isn't calculated, but taken as 0.1 eV. The transitions between bands are smeared by 0.1 eV, and their lifetimes, which would smooth peaks and dips, are left out.", "A reflectance is a flat surface's at normal incidence, and the colour is that of its mirror reflection in daylight. They and ε are means over polarisations. The film is free-standing and has that mean ε, and the sunlight is AM1.5G. The sphere is far smaller than the wavelength, and a value for a range is a mean over photon energy.", "These are the figures of the magnetic order that is given, and can change much with that order. The plasma energy and colour can be far off if the moments are false. Its magnetic order, with its orbitals, has less symmetry than the structure, and so adds to any difference between polarisations. Domains, or warmth, would average that part out.", "The lowest plasmon is taken as the first energy at which ε₁ rises through zero with an ε₂ under 2, or under 5 if that zero is sharp. The strongest peak of energy loss can lie far higher. Over 8 eV ε₁ often grazes zero, so the plasmon can be many eV wide, and another zero could have counted. Its energy hasn't been tested against measurement.", "The remaining notes are on the crystal's structure and ground state.", "A non-collinear magnetic order, of which none was calculated, may be lower.", "r²SCAN can give a metal moments that are too large, or that the real one lacks, and can choose the wrong order.", "r²SCAN's large moments on Mn made several metals' volumes over 5% too large in our tests."], "caution": "The crystal's structure or ground state is in some doubt; see the notes after the results.", "values": {"unscreened_plasma_energy_of_free_electrons_eV": 3.38, "polarisation_of_plasmon_and_onset": "across c", "lowest_plasmon_eV": 22.46, "interband_onset_eV": null, "reflectance_percent": {"450 nm": 59, "550 nm": 60, "633 nm": 64, "650 nm": 64}, "permittivity_at_633_nm": {"ε1": -3.6, "ε2": 36}, "interband_ε2": {"0.5 eV": 74, "0.75 eV": 50, "1 eV": 46, "1.25 eV": 45, "1.5 eV": 43, "2 eV": 35, "3 eV": 22, "5 eV": 7.2}, "plasmonic_quality_−ε1/ε2_at_633_nm": 0.1, "colour_CIELAB": {"L*": 83, "a*": 2, "b*": 1, "C*": 2}, "sunlight_absorbed_by_an_opaque_piece_percent": 37, "daylight_through_a_10_nm_film_percent": 14, "width_of_hyperbolic_range_eV": null, "absorption_of_a_small_sphere_in_water_um2_per_um3": {"400 to 700 nm": 10, "700 to 1350 nm": 3.1}, "mean_interband_ε2_from_800_to_2500_nm": 50}, "structure": {"cell": {"a": 3.684, "c": 7.639}, "sites": [["Mn", "2a", 0, 0, 0], ["Mn", "2c", 0, 0.5, 0.25], ["Ni", "2b", 0, 0, 0.5], ["Ir", "2d", 0, 0.5, 0.75]], "relaxed_in": "r²SCAN", "starting_structure": "a calculated one from the Alexandria database"}, "ground_state": {"method": "r²SCAN", "program": "dft", "energy_above_hull_meV_per_atom": 82, "magnetic_order": "antiferromagnetic"}, "notes_on_the_results": {"notes": ["The free electrons' plasma energy is 3.38 eV (3.8 across c and 2.4 along c). The plasmon is given for light polarised across c, where the crystal conducts best. That polarisation's ε₁ first rises through zero at 0.72 eV, but with an ε₂ of 60 that is too damped to count as a plasmon. The lowest zero that is sharp, or has little loss, is the plasmon at 22.46 eV.", "For light polarised across c, the ε₂ of the transitions between bands is already over 1 at 0.3 eV, the lowest energy that is looked at, so no onset is given. A clear window, in which it stays under 1 just above the plasmon, is looked for only where the plasmon lies under 5 eV.", "At 633 nm, depending on the polarisation, the reflectance runs from 61 to 66%, a contrast of 5 points.", "The absorption of a small sphere of it in water has no strong, clear peak between 0.5 and 5 eV, but rises to 74 μm² per μm³ by 5 eV. The sphere's plasmon needs ε₁ near −3.5 and a small ε₂.", "From 0.3 eV, the lowest energy that is looked at, to 1.01 eV, ε₁ is negative for one polarisation and positive for another, and that is the widest of several such stretches. But to count as hyperbolic it has to be larger in size than ε₂ in both, and no such range is 0.05 eV wide. Within that stretch it comes nearest at 0.31 eV, where ε is −52 + 117i across c and 34 + 96i along c.", "The order of its spins splits polarisations that the structure makes alike, so its contrast between polarisations and any hyperbolic range may owe something to that order, and aren't given as values.", "The remaining notes are on the crystal's structure and ground state.", "In its magnetic order, a distortion strains the crystal by up to 0.5% and shifts atoms by up to 0.05 Å, which is averaged out in the structure that is given."]}, "run_times": {"this_property": ["r²SCAN single point with independent-particle optics (8 atoms, 880 k-points, 440-point k-mesh for the optics, 140 bands, k·p interpolation between the k-points, spin-polarised): 89 s on 16 vCPUs (AMD EPYC)."]}}